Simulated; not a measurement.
{"formula": "C18H14BrNO2", "space_group": "P-1", "property": "band gap", "method": {"name": "HSE06, without phonons or spin–orbit coupling, but for the values that name the coupling", "program": "dft", "known_error": ""}, "notes": ["Coordinates of k are in the reciprocal axes of the conventional cell."], "values": {"band_gap_eV": 3.01, "gap_type": "direct", "valence_top_at": "zone-boundary point k = (0, 0, 0.5)", "conduction_bottom_at": "zone-boundary point k = (0, 0, 0.5)", "least_direct_gap_eV": 3.01, "band_gap_with_spin_orbit_eV": 3.01}, "structure": {"cell": {"a": 6.897, "b": 8.971, "c": 12.347, "alpha": 82.8, "beta": 76.68, "gamma": 76.01}, "sites": [["C", "2i", 0.0154, 0.41, 0.3502], ["C", "2i", 0.0219, 0.3344, 0.1672], ["C", "2i", 0.0873, 0.3048, 0.2691], ["C", "2i", 0.0914, 0.2292, 0.079], ["C", "2i", 0.1171, 0.5263, 0.8493], ["C", "2i", 0.1226, 0.4521, 0.668], ["C", "2i", 0.1882, 0.4203, 0.7686], ["C", "2i", 0.2018, 0.0838, 0.0867], ["C", "2i", 0.2285, 0.0089, 0.6534], ["C", "2i", 0.2271, 0.9911, 0.5437], ["C", "2i", 0.2665, 0.9852, -0.0035], ["C", "2i", 0.3199, 0.9071, 0.8334], ["C", "2i", 0.332, 0.6114, 0.1198], ["C", "2i", 0.3275, 0.8879, 0.718], ["C", "2i", 0.3247, 0.8509, 0.4992], ["C", "2i", 0.3628, 0.8327, 0.0009], ["C", "2i", 0.4275, 0.7489, 0.6705], ["C", "2i", 0.4261, 0.7298, 0.5612], ["H", "2i", 0.0682, 0.385, 0.4282], ["H", "2i", 0.047, 0.2723, -0.0001], ["H", "2i", 0.1689, 0.5009, 0.9276], ["H", "2i", 0.177, 0.3693, 0.6048], ["H", "2i", 0.15, 0.1159, 0.6909], ["H", "2i", 0.1485, 0.084, 0.4939], ["H", "2i", 0.1716, 0.6559, 0.1567], ["H", "2i", 0.1962, 0.1989, 0.2844], ["H", "2i", 0.2453, 0.0327, 0.1645], ["H", "2i", 0.2907, 0.312, 0.7856], ["H", "2i", 0.3454, 0.5414, 0.0513], ["H", "2i", 0.4115, 0.5437, 0.1822], ["H", "2i", 0.5011, 0.6213, 0.5252], ["H", "2i", 0.5048, 0.655, 0.7197], ["O", "2i", 0.3981, 0.7803, 0.8975], ["O", "2i", 0.4325, 0.7384, 0.0814], ["N", "2i", 0.2429, 0.0297, 0.8879], ["Br", "2i", 0.318, 0.8214, 0.3508]], "relaxed_in": "r²SCAN+rVV10", "starting_structure": "a measured one from the Crystallography Open Database"}, "ground_state": {"method": "r²SCAN+rVV10", "program": "dft", "energy_above_hull_meV_per_atom": 271, "band_gap_eV": 2.35, "magnetic_order": "none"}, "notes_on_the_results": {"notes": ["The conduction bands are as low at a point near k = (0.28, 0.13, 0.47), to within 0.01 eV.", "Spin–orbit coupling doesn't change the gap in r²SCAN on this structure, and so is taken not to change HSE06's.", "The remaining notes are on the crystal's structure and ground state.", "Its volume ends 5% smaller than in the measured structure from which it began. The calculation leaves out thermal and zero-point expansion."]}, "run_times": {"this_property": ["HSE06 single point with band energies (72 atoms, 12 k-points, bands at 8 k-points): 63 s on 32 vCPUs (Intel Xeon).", "r²SCAN single point, 2 runs (72 atoms): 16 s (18 k-points) and 55 s (72 k-points) on 16 vCPUs (Intel Xeon).", "r²SCAN single point with band energies, 3 runs (72 atoms, 18 k-points): from 27 s (bands at 30 k-points) to 82 s (bands at 96 k-points) on 16 vCPUs (Intel Xeon), summing to 2.4 min.", "r²SCAN+SOC single point with band energies (72 atoms, 18 k-points, with a search for the band edges over many further k-points): 63 s on 16 vCPUs (Intel Xeon).", "Together these used 1.8 vCPU-hours.", "Of these, the runs added for a study of the band edges with spin–orbit coupling (methods run: r²SCAN, r²SCAN+SOC) used 74 vCPU-minutes.", "A calculation may also rest on runs that weren't added for it."]}}